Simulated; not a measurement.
{"film": "hydrogenated amorphous silicon carbonitride (SiCN:H) with 39% H", "guest": "Sr", "charge": "0", "method": "Plane-wave PAW DFT in our DFT code, at Γ, in fixed periodic cells with one added atom of the guest. Many starts were proposed by a learned potential, and r²SCAN found every structure here, with a cutoff of 330 eV, coarse grids and a held total spin. Energies are single points at those structures, with a free spin and the program's search for lower electronic states, in r²SCAN, r²SCAN+rVV10 and PBEsol at 570 eV, and in HSE06 and DD-PBE0 at 510 eV. (The cutoffs are smooth, and the program's warnings quote their upper ends, 10% higher.) Another method may prefer another site, spin or path than r²SCAN's. DD-PBE0 is PBE0 with 1/ε∞ of exact exchange, here 0.3. A full shell with a wide gap was tested for a magnetic state only in r²SCAN. There is no spin–orbit coupling, and no thermal or zero-point term. A cell's highest filled and lowest empty Kohn–Sham levels are given where they lie at the guest, shifted for its images, which can put them outside the gap.", "cells": "The film is modelled by 5 periodic cells, with no surface, which were chosen from 12 for a low energy and a wide gap. Each was built from chosen groups, with no dangling bond, by Wooten, Winer and Weaire's bond switching on our own rough springs, at a chosen 1.9 g/cm³, so its chemistry is assumed, and a deposited film has more defects. The learned potential PET-MAD-S 1.6 then relaxed each, with or without a brief anneal, and kept whichever of 50 or more local disturbances lowered it, and r²SCAN+rVV10 relaxed it to zero stress. This record uses 4 of them.", "check_against_measurements": "This film and charge haven't been checked. In the method's main check, which it missed, singly charged ions' barriers in SiO₂ and As₂Se₃ were about a quarter too low. Six looser comparisons were from 56% too low to 31% too high, and four disputed or doubtful measurements were missed by factors of 2 to 9.", "known_errors": "Cells' barriers scatter by a median 21% of their mean. A missed chain leaves a barrier too high, and a missed site too low. Searched twice as hard from another seed, 11 barriers under 2.8 eV moved by a mean of 7% (37% at worst). Higher ones are usually too high: 11 moved by a mean of 12% (39% at worst), mostly downwards. The RPA, at r²SCAN's structures, differed from 113 full shells' barriers by a mean of 4%, and VASP's r²SCAN from 14 barriers by 1%. In cells four times as large, 9 barriers at charge +1 moved by a mean of 1.4%, and 3 other saddles weren't found again. Real films have rarer and deeper traps, and other defects, than a few small cells do.", "film_alone": {"atoms_in_a_cell": {"Si": 36, "N": 22, "C": 28, "H": 54}, "density_g_per_cm3": 1.89, "r²SCAN_permittivity_at_Γ_as_a_median_of_three_cells": {"static": 4.92, "optical": 3.31}, "gap_at_Γ_eV": {"r²SCAN": 4.04, "r²SCAN+rVV10": 3.95, "PBEsol": 3.52, "HSE06": 4.76, "DD-PBE0": 5.89}}, "definitions": "A cell's barrier is the highest top on the lowest chain of hops found that takes the guest from its lowest site to a site at least 10 Å away, and counts from the lowest site. The search, in r²SCAN, pulled the guest from the low sites in many directions, ran elastic bands between some of them, converged the saddles that mattered, and relaxed to both sides of each. The other methods were run only at the first site and r²SCAN's one or two highest tops, so they can miss their own highest. It's that atom's own barrier, with no field and no other defect. The charge is the whole cell's, and the barrier has no correction for its images. The film's strain energy is that of its atoms as they stand, with the guest taken away, over the untouched film. Its lasting change compares the last site with the first, each emptied and relaxed. Two of the film's atoms count as bonded up to 0.33 Å over their covalent radii's sum, unless both are Si, Ge, B or P and they share two or more N, O or C neighbours. A bond is listed as broken or made only if their distance also changes by over 0.5 Å, and a metal's contacts with metals, Si or Ge aren't listed.", "this_charge's_mean_energy_over_the_stablest_at_mid-gap_eV": {"r²SCAN": 0.0, "HSE06": 0.0}, "mean_barrier_eV": {"r²SCAN": 2.63, "r²SCAN+rVV10": 2.63, "PBEsol": 2.55, "HSE06": 2.64, "DD-PBE0": 2.66}, "methods_spread_percent_of_r²SCAN's": 4, "methods_agree_on_the_cells'_order": true, "rates": {"about": "log₁₀ of the rate a second of such a move, from each method's mean barrier, with an assumed prefactor of 10¹³ a second, no field, and the film and the charge unchanged. An error of 0.2 eV is 1.5 powers of ten at 400 °C.", "100 °C": {"r²SCAN": -22.5, "r²SCAN+rVV10": -22.5, "PBEsol": -21.4, "HSE06": -22.7, "DD-PBE0": -22.9, "r²SCAN's_slowest_and_fastest_cells": [-30.9, -14.5]}, "400 °C": {"r²SCAN": -6.7, "r²SCAN+rVV10": -6.7, "PBEsol": -6.1, "HSE06": -6.8, "DD-PBE0": -6.9, "r²SCAN's_slowest_and_fastest_cells": [-11.3, -2.2]}}, "by_cell": {"cell 1": {"search": "182 pulls and 2 bands met 104 sites and 22 converged saddles, in 10,142 force calls, of which the last 4,157 gained little or nothing.", "barrier_eV": {"r²SCAN": 2.28, "r²SCAN+rVV10": 2.3, "PBEsol": 2.43, "HSE06": 2.24, "DD-PBE0": 2.24}, "r²SCAN": {"lowest_site": {"film's_bonds_changed": {"broken": {"N–H": 1}, "made": {"Si–H": 1}}, "neighbours_Å": "H 2.37, N 2.39, N 2.63, N 2.75, H 2.77", "guest's_Bader_charge_e": 1.6, "cell's_moment_μB": 0, "film's_strain_energy_eV": 5.88, "atoms_within_3.6_Å_of_the_guest_xyz": "H 0.27 1.72 1.60; N 1.74 -1.63 0.12; N 0.96 -0.65 -2.36; N -1.41 -2.33 -0.36; H -2.02 -0.68 1.77; H -1.83 2.01 -1.06; H 0.25 2.92 -0.14; Si 1.75 -2.09 -1.50; Si -0.71 2.83 1.17; H -2.04 -2.37 0.44; H -1.79 0.42 -2.61; H 1.71 2.44 -1.19; C -2.14 2.40 -0.08; H -2.78 1.63 0.38"}, "highest_top": {"distance_from_the_lowest_site_Å": 8.8, "film's_bonds_changed_since_then": {"broken": {"Si–H": 1}}, "neighbours_Å": "H 2.16, H 2.36, H 2.53, H 2.53, H 2.67, H 2.76", "guest's_Bader_charge_e": 1.61, "cell's_moment_μB": 0, "lowest_empty_level": {"over_the_film's_valence_edge_eV": 3.23, "share_on_the_guest": 0.31}, "film's_strain_energy_eV": 5.52, "atoms_within_3.6_Å_of_the_guest_xyz": "H -0.40 2.07 0.46; H 2.26 0.68 -0.07; H -1.94 -1.60 -0.30; H 2.21 -1.23 -0.21; H 1.17 -2.26 0.81; H -1.38 -1.95 1.38; C 1.82 -2.23 -0.06; H 1.30 -0.04 -2.75; C -1.98 -2.32 0.54; H -1.04 -2.32 -1.98; H 1.58 2.00 2.01; H 1.20 1.75 -2.54; C 1.87 0.90 -2.68; Si 3.13 0.81 -1.31"}, "hops": [{"top_eV": 1.95, "neighbours_at_the_top_Å": "H 2.22, H 2.23, H 2.37, H 2.53, H 2.74", "next_site_eV": 0.14, "neighbours_there_Å": "H 2.36, N 2.44, N 2.63, H 2.74, H 2.82, N 2.84", "guest_moves_Å": 0.2, "film's_largest_move_Å": 1.7, "lesser_sites_passed": 1}, {"top_eV": 0.8, "top_is": "the highest point of a pull or a band, as no saddle converged", "neighbours_at_the_top_Å": "H 2.18, H 2.40, N 2.41, N 2.64, H 2.66", "next_site_eV": 0.38, "neighbours_there_Å": "H 2.24, H 2.42, N 2.44, H 2.63, N 2.85", "guest_moves_Å": 2.1, "film's_largest_move_Å": 1.8, "lesser_sites_passed": 2}, {"top_eV": 2.05, "top_is": "the highest point of a pull or a band, as no saddle converged", "neighbours_at_the_top_Å": "H 2.19, H 2.53, H 2.54, N 2.60, N 2.85, C 2.99, Si 3.04, N 3.14", "next_site_eV": 0.38, "neighbours_there_Å": "H 2.21, H 2.39, N 2.47, H 2.62, H 2.79, H 2.82, N 3.00", "guest_moves_Å": 0.4, "film's_largest_move_Å": 3.5}, {"top_eV": 1.84, "neighbours_at_the_top_Å": "H 2.18, H 2.28, H 2.40, H 2.44, H 2.75, N 3.00", "next_site_eV": 0.38, "neighbours_there_Å": "H 2.21, H 2.39, N 2.47, H 2.62, H 2.79, H 2.82, N 3.00", "guest_moves_Å": 0.0, "film's_largest_move_Å": 1.8, "lesser_sites_passed": 3}, {"top_eV": 2.13, "neighbours_at_the_top_Å": "H 2.17, H 2.44, H 2.58, H 2.67, N 2.75", "next_site_eV": 1.3, "neighbours_there_Å": "H 2.23, H 2.47, H 2.59, N 2.64, N 2.68, N 2.92", "guest_moves_Å": 6.9, "film's_largest_move_Å": 4.9, "lesser_sites_passed": 1}, {"top_eV": 2.28, "neighbours_at_the_top_Å": "H 2.16, H 2.36, H 2.53, H 2.53, H 2.67, H 2.76", "next_site_eV": 1.68, "neighbours_there_Å": "H 2.18, H 2.48, H 2.63, H 2.66, H 2.67, H 2.68, N 2.75, H 2.84, N 3.23", "guest_moves_Å": 5.6, "film's_largest_move_Å": 5.0, "lesser_sites_passed": 4}], "film's_bonds_changed_at_the_end": {"broken": {"Si–H": 1}}, "lasting_change_in_the_film_eV": 1.6}}, "cell 2": {"search": "10 paths that a learned potential proposed, 472 pulls (114 of them drawing together atoms of the film that had lost a bond) and 8 bands met 235 sites and 80 converged saddles, in 27,460 force calls, of which the last 8,085 gained little or nothing.", "barrier_eV": {"r²SCAN": 3.25, "r²SCAN+rVV10": 3.25, "PBEsol": 3.15, "HSE06": 3.23, "DD-PBE0": 3.25}, "r²SCAN": {"lowest_site": {"film's_bonds_changed": {"broken": {"N–H": 1, "C–H": 1}, "made": {"H–H": 1}}, "neighbours_Å": "N 2.47, H 2.61, H 2.64, C 2.67, N 2.73, H 2.80, H 2.82", "guest's_Bader_charge_e": 1.59, "cell's_moment_μB": 0, "film's_strain_energy_eV": 5.17, "atoms_within_3.6_Å_of_the_guest_xyz": "N -0.40 0.01 2.43; H -1.48 2.13 0.30; H 0.28 -2.55 0.62; C 2.50 0.90 0.18; N 0.47 -1.55 -2.20; H -2.22 -1.14 1.27; H -1.06 1.86 -1.83; H 0.35 -2.44 -1.72; H -0.06 2.58 2.03; Si 0.15 1.51 3.06; N 2.54 -1.54 1.72; Si 3.39 -0.69 0.41; C 2.15 0.64 -2.77; C -1.04 1.78 -2.93"}, "highest_top": {"distance_from_the_lowest_site_Å": 5.5, "film's_bonds_changed_since_then": {"broken": {"N–H": 1, "H–H": 1}, "made": {"N–H": 1, "C–H": 1}}, "neighbours_Å": "H 2.35, N 2.46, H 2.52, N 2.52, H 2.71", "guest's_Bader_charge_e": 1.59, "cell's_moment_μB": 0, "film's_strain_energy_eV": 6.13, "atoms_within_3.6_Å_of_the_guest_xyz": "H -1.43 0.39 1.82; N -0.49 2.16 1.08; H -1.53 0.70 -1.87; N 1.35 2.01 -0.71; H 2.24 -1.12 1.03; C -2.29 1.17 -1.23; H 2.93 0.22 0.05; H -2.85 0.37 -0.72; H -0.46 -0.27 -2.97; H 2.34 -0.28 -1.91; Si -1.71 2.58 -0.03; Si 1.07 2.81 0.93; H 2.31 1.87 -1.03; C 3.04 -0.38 0.96; H 0.75 0.10 3.21; Si -2.55 -0.27 2.51"}, "hops": [{"top_eV": 2.26, "neighbours_at_the_top_Å": "H 2.16, H 2.43, H 2.44, C 2.50, H 2.70, H 2.82, H 2.83", "next_site_eV": 0.12, "neighbours_there_Å": "N 2.47, H 2.57, H 2.64, C 2.67, N 2.73, H 2.80, H 2.81", "guest_moves_Å": 0.1, "film's_largest_move_Å": 4.1}, {"top_eV": 1.85, "neighbours_at_the_top_Å": "H 2.21, H 2.23, H 2.29, H 2.32, N 2.37, H 2.47, N 2.87", "next_site_eV": 0.24, "neighbours_there_Å": "H 2.35, N 2.44, H 2.46, H 2.55, N 2.64, H 2.71, H 2.85, N 2.98", "guest_moves_Å": 0.9, "film's_largest_move_Å": 5.3, "lesser_sites_passed": 2}, {"top_eV": 1.69, "neighbours_at_the_top_Å": "H 2.15, H 2.32, N 2.37, H 2.47, H 2.48, N 2.67, N 3.01", "next_site_eV": 0.24, "neighbours_there_Å": "H 2.35, N 2.44, H 2.46, H 2.55, N 2.64, H 2.72, N 2.98", "guest_moves_Å": 0.0, "film's_largest_move_Å": 3.1, "lesser_sites_passed": 4}, {"top_eV": 1.69, "neighbours_at_the_top_Å": "H 2.15, H 2.32, N 2.37, H 2.47, H 2.48, N 2.67, N 3.01", "next_site_eV": 0.24, "neighbours_there_Å": "H 2.35, N 2.44, H 2.46, H 2.55, N 2.63, H 2.71, H 2.86, N 2.98", "guest_moves_Å": 0.0, "film's_largest_move_Å": 3.3, "lesser_sites_passed": 4}, {"top_eV": 3.25, "neighbours_at_the_top_Å": "H 2.35, N 2.46, H 2.52, N 2.52, H 2.71", "next_site_eV": 1.48, "neighbours_there_Å": "H 2.21, H 2.39, H 2.49, N 2.62, N 2.64, H 2.67", "guest_moves_Å": 5.1, "film's_largest_move_Å": 4.3, "lesser_sites_passed": 7}, {"top_eV": 3.16, "neighbours_at_the_top_Å": "H 2.13, H 2.40, H 2.54, H 2.56, H 2.65", "next_site_eV": 2.91, "neighbours_there_Å": "H 2.13, N 2.65, H 2.66, H 2.68, H 2.81, H 2.85", "guest_moves_Å": 8.9, "film's_largest_move_Å": 5.5, "lesser_sites_passed": 3}], "film's_bonds_changed_at_the_end": {"broken": {"Si–H": 1, "N–H": 1, "H–H": 1}, "made": {"Si–H": 1, "N–H": 1, "C–H": 1}}, "lasting_change_in_the_film_eV": 0.03}}, "cell 3": {"search": "6 paths that a learned potential proposed, 215 pulls (15 of them drawing together atoms of the film that had lost a bond) and 4 bands met 134 sites and 34 converged saddles, in 12,273 force calls, of which the last 7,449 gained little or nothing.", "barrier_eV": {"r²SCAN": 2.98, "r²SCAN+rVV10": 2.95, "PBEsol": 2.81, "HSE06": 3.0, "DD-PBE0": 3.01}, "r²SCAN": {"lowest_site": {"film's_bonds_changed": {"broken": {"Si–N": 1, "N–H": 1}, "made": {"Si–H": 1}}, "neighbours_Å": "N 2.41, N 2.42, H 2.60", "guest's_Bader_charge_e": 1.62, "cell's_moment_μB": 0, "film's_strain_energy_eV": 5.49, "atoms_within_3.6_Å_of_the_guest_xyz": "N 2.15 -0.78 -0.75; N -0.19 -0.29 2.39; H -0.38 -2.36 1.00; H -0.23 -1.93 -2.21; H -2.40 1.28 1.16; H 2.52 -0.20 1.58; H -0.02 2.51 -1.73; H 0.83 3.05 -0.25; Si -0.27 -1.97 2.48; Si 2.54 0.19 -2.06; H -3.00 -0.38 1.33; H 2.41 1.84 1.34; H -2.92 -0.73 -1.49; N 1.31 -0.07 -3.28; C -3.30 0.65 1.17; C 0.28 3.38 -1.13"}, "highest_top": {"distance_from_the_lowest_site_Å": 7.1, "film's_bonds_changed_since_then": {"broken": {"Si–H": 1}, "made": {"Si–N": 1}}, "neighbours_Å": "H 2.09, H 2.36, H 2.50, H 2.54, H 2.57, H 2.61", "guest's_Bader_charge_e": 1.55, "cell's_moment_μB": 0, "highest_filled_level": {"over_the_film's_valence_edge_eV": 0.5, "share_on_the_guest": 0.08}, "film's_strain_energy_eV": 5.79, "atoms_within_3.6_Å_of_the_guest_xyz": "H -0.68 -0.11 -1.97; H 1.81 -0.20 -1.50; H -2.25 0.36 -1.01; H -1.00 -2.11 -0.99; H -0.26 -2.48 0.64; H -0.15 2.05 1.61; C -0.26 -2.72 -0.44; H 1.97 -1.75 1.37; C 2.29 -1.18 -1.60; C -3.04 0.20 -0.25; H 1.55 0.83 2.50; H 2.49 1.53 1.12; H -3.17 -0.88 -0.14; H -1.23 0.88 3.09; C 0.00 3.13 1.51; Si 1.40 -2.88 -1.38; N 1.06 3.17 -1.34"}, "hops": [{"top_eV": 1.99, "neighbours_at_the_top_Å": "H 2.38, N 2.47, H 2.52, H 2.57, H 2.73", "next_site_eV": 1.79, "neighbours_there_Å": "H 2.53, H 2.55, H 2.57, H 2.58, N 2.64, H 2.77, N 2.79", "guest_moves_Å": 3.4, "film's_largest_move_Å": 1.7}, {"top_eV": 2.56, "top_is": "the highest point of a pull or a band, as no saddle converged", "neighbours_at_the_top_Å": "H 2.28, H 2.37, N 2.49, H 2.51, H 2.60", "next_site_eV": 0.4, "neighbours_there_Å": "H 2.17, N 2.46, N 2.66, H 2.75, H 2.81, H 2.81, N 3.14", "guest_moves_Å": 3.9, "film's_largest_move_Å": 4.7}, {"top_eV": 2.98, "neighbours_at_the_top_Å": "H 2.09, H 2.36, H 2.50, H 2.54, H 2.57, H 2.61", "next_site_eV": 2.28, "neighbours_there_Å": "H 2.17, H 2.34, H 2.39, H 2.47, H 2.74, H 2.75, N 2.81, N 3.03", "guest_moves_Å": 8.7, "film's_largest_move_Å": 5.1, "lesser_sites_passed": 1}, {"top_eV": 2.45, "neighbours_at_the_top_Å": "H 2.14, H 2.31, H 2.51, H 2.57, H 2.60, H 2.66, H 2.79", "next_site_eV": 0.35, "neighbours_there_Å": "H 2.21, N 2.45, N 2.68, H 2.74, H 2.78, H 2.84, N 3.14", "guest_moves_Å": 5.4, "film's_largest_move_Å": 4.4}], "film's_bonds_changed_at_the_end": {"broken": {"Si–H": 1}, "made": {"Si–N": 1}}, "lasting_change_in_the_film_eV": -3.32}}, "cell 4": {"search": "130 pulls and 4 bands met 89 sites and 19 converged saddles, in 7,330 force calls, of which the last 3,762 gained little or nothing.", "barrier_eV": {"r²SCAN": 2.04, "r²SCAN+rVV10": 2.01, "PBEsol": 1.8, "HSE06": 2.09, "DD-PBE0": 2.12}, "r²SCAN": {"lowest_site": {"film's_bonds_changed": {"broken": {"Si–C": 1}}, "neighbours_Å": "H 2.53, H 2.55, C 2.69, H 2.75, Si 2.90", "guest's_Bader_charge_e": 1.51, "cell's_moment_μB": 0, "highest_filled_level": {"over_the_film's_valence_edge_eV": 1.15, "share_on_the_guest": 0.1}, "film's_strain_energy_eV": 2.1, "atoms_within_3.6_Å_of_the_guest_xyz": "H 1.55 -0.55 1.92; H -1.76 1.56 -0.98; C 1.96 1.44 -1.15; H 1.39 -2.28 -0.63; C -2.09 1.88 0.03; Si -0.49 2.64 1.11; H 0.55 -1.88 -2.18; C 2.56 -0.15 1.76; Si 3.15 0.60 -0.03; C 1.44 -2.35 -1.73; H -2.64 -1.28 -1.40; H -0.26 1.08 -3.28; N -3.22 -1.06 1.07; Si -3.44 0.71 0.69"}, "highest_top": {"distance_from_the_lowest_site_Å": 10.3, "film's_bonds_changed_since_then": "none", "neighbours_Å": "H 2.20, H 2.34, N 2.36, N 2.81, H 2.81, N 3.07, N 3.10", "guest's_Bader_charge_e": 1.61, "cell's_moment_μB": 0, "lowest_empty_level": {"over_the_film's_valence_edge_eV": 3.64, "share_on_the_guest": 0.28}, "film's_strain_energy_eV": 4.26, "atoms_within_3.6_Å_of_the_guest_xyz": "H 0.41 1.44 1.61; H -1.01 -1.86 1.00; N -0.43 -1.12 -2.03; N -0.76 1.77 -2.05; H -2.39 0.91 1.18; H -1.47 -1.13 -2.33; C -0.85 -2.83 0.50; H -1.28 0.83 2.59; N 1.82 0.60 -2.40; Si -0.20 -2.75 -1.35; N 1.54 2.64 -0.48; Si 0.98 2.09 -2.08; H -1.14 2.51 -1.47; Si 1.45 2.46 1.29; H -1.73 2.78 0.06; Si 0.73 -0.49 -3.23; C -2.28 1.14 2.25; H -0.22 -1.10 3.26; N 1.50 -2.95 -0.98"}, "hops": [{"top_eV": 1.85, "neighbours_at_the_top_Å": "H 2.27, H 2.31, H 2.47, H 2.57, H 2.66, H 2.74, H 2.74", "next_site_eV": 0.72, "neighbours_there_Å": "N 2.57, H 2.61, N 2.65, H 2.67, N 2.69, H 2.79, N 3.12", "guest_moves_Å": 8.5, "film's_largest_move_Å": 1.7, "lesser_sites_passed": 1}, {"top_eV": 0.98, "neighbours_at_the_top_Å": "H 2.33, N 2.50, N 2.73, H 2.73, N 2.73, N 3.03", "next_site_eV": 0.72, "neighbours_there_Å": "N 2.57, H 2.61, N 2.65, H 2.67, N 2.69, H 2.79, N 3.12", "guest_moves_Å": 0.0, "film's_largest_move_Å": 1.8}, {"top_eV": 2.04, "neighbours_at_the_top_Å": "H 2.20, H 2.34, N 2.36, N 2.81, H 2.81, N 3.07, N 3.10", "next_site_eV": 0.78, "neighbours_there_Å": "H 2.41, N 2.44, H 2.50, H 2.57, N 2.62", "guest_moves_Å": 4.2, "film's_largest_move_Å": 1.2}], "film's_bonds_changed_at_the_end": "none", "lasting_change_in_the_film_eV": 0.0}}}, "doubts": ["Some of these results are doubtful; see the notes after them."], "notes_on_the_results": {"doubts": ["In cell 1 the guest leaves the film damaged, so a lower way probably exists, which may be a collective one.", "In the single step over the highest top in cell 2, one of the film's atoms moves 1.6 Å, and the guest only 0.0 Å. That may be what frees the guest, or a lower chain may avoid it."]}, "run_times": ["further relaxations at one charge, in r²SCAN at the searches' cutoff, in our DFT code, 4 runs (141 atoms): 1,200 to 1,451 s each on 8 vCPUs (AMD EPYC).", "a stretch of the search for hops, in r²SCAN at the searches' cutoff, in our DFT code, 6 runs (141 atoms): 5,178 to 7,466 s each on 8 vCPUs (AMD EPYC).", "a stretch of the search for hops, in r²SCAN at the searches' cutoff, in our DFT code, 9 runs (141 atoms): 1,192 to 8,215 s each on 16 vCPUs (AMD EPYC, AMD EPYC 9755, Intel Xeon, Intel Xeon 6975P-C).", "single points in r²SCAN, with the search for lower states, in our DFT code, 15 runs (140 to 141 atoms): 59 to 680 s each on 8 vCPUs (AMD EPYC, Intel Xeon).", "single points in r²SCAN, then r²SCAN+rVV10, then PBEsol, with the search for lower states, in our DFT code, 11 runs (141 atoms): 64 to 110 s each on 8 vCPUs (AMD EPYC, Intel Xeon).", "single points in HSE06, then DD-PBE0, with the search for lower states, in our DFT code, 3 runs (141 atoms): 14 to 15 s each on one H100.", "single points in HSE06, then DD-PBE0, with the search for lower states, in our DFT code, 5 runs (141 atoms): 93 to 452 s each on 16 vCPUs (AMD EPYC, Intel Xeon).", "relaxations of the film with the guest taken out, in r²SCAN at the searches' cutoff, in our DFT code, 4 runs (140 atoms): 249 to 2,140 s each on 4 vCPUs (AMD EPYC, Intel Xeon).", "searches for saddles and their ends with a learned potential, and not DFT, 4 runs (141 atoms): 604 to 731 s each on one shared H100.", "saddles from proposed paths, in r²SCAN at the searches' cutoff, in our DFT code, 2 runs (141 atoms): 3,993 to 5,844 s each on 8 vCPUs (AMD EPYC).", "bands that could complete a lower chain, in r²SCAN at the searches' cutoff, in our DFT code (141 atoms): 33 s on one H100.", "single points in HSE06, then DD-PBE0, with the search for lower states, in our DFT code, 3 runs (141 atoms): 13 to 36 s each on one H200."]}